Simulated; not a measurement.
{"formula": "Cs2LiNp3S8", "space_group": "P1", "property": "relaxed structure and formation energy", "method": {"name": "r²SCAN+rVV10", "program": "dft", "known_error": "On compounds of Pa to Cm in our tests, with or without rVV10, it missed over 50 measured formation enthalpies by 0.07 to 0.08 eV per atom and 147 volumes by 2.2% on average."}, "notes": ["A learned potential took the relaxation's first steps, and DFT finished it. No distortion of lower symmetry was looked for, except any that an order of spins or orbitals brings, so the crystal may be unstable against one.", "The values with spin–orbit coupling rest on a further run, with no atom moved and the spins started along c. All the others leave it out. With Pa to Cm we haven't tested the coupling's effect on the formation energy against measurement, and it can differ much between functionals and between programs.", "The hull is built from a list of measured and predicted phases of these elements, in the same method. Most of those were relaxed by a learned potential and then loosely by DFT, which in a few left the potential's cell as it was.", "In our tests the cohesive energies of Th to Cm missed by up to 1 eV per atom.", "A label such as Cs1 counts that element's sites, in the structure's order.", "The formation energy is relative to bcc Cs, bcc Li, α-Np and orthorhombic S₈.", "Our list of phases has no other structure of this formula, so none was compared.", "A partly filled 5f shell has several states in r²SCAN, and a calculation can end in one that is up to 0.1 eV per atom above the lowest, with another gap and another ranking of the magnetic orders. An order of the 5f electrons can distort a crystal far more here than it really does: in our tests it strained a cubic one by 3.5%.", "The moments on neptunium are the spins alone, without the orbital moment, which opposes the spin and is usually as large or larger. The real moments on neptunium, and their order, may be quite different, or they may vanish.", "Neptunium has no stable isotope, so this crystal is radioactive.", "r²SCAN+rVV10 can choose the wrong magnetic order, or give one to a crystal that really has none."], "caution": "Some of these results are doubtful; see the notes after them.", "values": {"formation_energy_eV_per_atom": -1.659, "energy_above_hull_meV_per_atom": 75, "cohesive_energy_eV_per_atom": 4.7, "band_gap_eV": 0.56, "gap_is_direct": false, "least_direct_gap_eV": 0.68, "density_g_per_cm3": 4.62, "volume_Å3_per_atom": 31.87, "magnetic_order": "ferromagnetic", "kind_of_order_is_decided_in_this_method": false, "net_moment_μB_per_formula_unit": 8.0, "formation_energy_with_spin_orbit_eV_per_atom": -1.663, "band_gap_with_spin_orbit_eV": 0.51, "dimensions_of_bonding": 3, "is_polar": true, "nearest_neighbours_Å": {"Np–S": 2.57, "Li–S": 2.67, "Cs–S": 3.45}, "neighbours": {"Cs1": "6 S at 3.45 to 3.55 Å [distorted CsS₆ trigonal prism]", "Cs2": "6 S at 3.50 to 3.60 Å [distorted CsS₆ trigonal prism]", "Li": "6 S at 2.67 to 2.86 Å [LiS₆ octahedron, angles 81 to 101°]", "Np1 and Np3": "6 S at 2.65 to 2.75 Å [NpS₆ octahedron, angles 82 to 98°]", "Np2": "6 S at 2.57 to 2.71 Å [NpS₆ octahedron, angles 85 to 95°]", "S1, S2, S3, S4 and S6": "2 Np at 2.60 to 2.69 Å, 1 Li at 2.67 to 2.86 Å and 2 Cs at 3.45 to 3.60 Å", "S5": "3 Np (1 at 2.69 and 2 at 2.71 Å)", "S7": "2 Np at 2.57 and 2.67 Å and 1 Li at 2.73 Å", "S8": "3 Np (1 at 2.71, 1 at 2.73 and 1 at 2.75 Å) and 2 Cs at 3.54 and 3.59 Å"}, "shortest_distances_of_other_pairs_Å": {"Li–Np": 3.93, "Np–Np": 3.94}, "lowest_mixture_of_other_formulas": [{"formula": "CsLiNpS3", "space_group": "Cmcm", "share_of_atoms": 0.429, "formation_energy_eV_per_atom": -1.775, "structure_is_from": "OQMD"}, {"formula": "Np3S5", "space_group": "Pnma", "share_of_atoms": 0.327, "formation_energy_eV_per_atom": -2.07, "structure_is_from": "the Materials Project"}, {"formula": "Cs2S3", "space_group": "Cmc2_1", "share_of_atoms": 0.153, "formation_energy_eV_per_atom": -1.021, "structure_is_from": "the Materials Project"}, {"formula": "CsNp2S6", "space_group": "Immm", "share_of_atoms": 0.092, "formation_energy_eV_per_atom": -1.539, "structure_is_by_analogy": true}], "energy_above_that_mixture_meV_per_atom": 75}, "structure": {"cell": {"a": 7.929, "b": 7.943, "c": 8.476, "alpha": 89.88, "beta": 76.59, "gamma": 60.14}, "sites": [["Cs", "1a", 0, 0, 0], ["Cs", "1a", 0.3147, 0.3442, 0.0047], ["Li", "1a", 0.1508, 0.4243, 0.5098], ["Np", "1a", 0.1635, 0.9187, 0.4909], ["Np", "1a", 0.6594, 0.4224, 0.4969], ["Np", "1a", 0.6595, 0.9181, 0.4971], ["S", "1a", 0.0369, 0.2271, 0.3259], ["S", "1a", 0.0451, 0.7311, 0.3273], ["S", "1a", 0.2739, 0.1076, 0.6649], ["S", "1a", 0.2817, 0.6169, 0.6663], ["S", "1a", 0.5555, 0.7206, 0.3167], ["S", "1a", 0.5658, 0.2249, 0.3267], ["S", "1a", 0.7498, 0.6164, 0.6683], ["S", "1a", 0.7679, 0.1177, 0.6742]], "relaxed_in": "r²SCAN+rVV10", "before_relaxation": {"source": "a calculated one from the Alexandria database", "space_group": "R3m", "cell": {"a": 7.969, "c": 25.538}, "sites": [["Cs", "3a", 0, 0, 0], ["Cs", "3a", 0, 0, 0.3529], ["Li", "3a", 0, 0, 0.5106], ["Np", "9b", 0.1655, 0.8345, 0.8338], ["S", "3a", 0, 0, 0.2213], ["S", "3a", 0, 0, 0.7778], ["S", "9b", 0.1581, 0.8419, 0.113], ["S", "9b", 0.1754, 0.8246, 0.5554]]}}, "notes_on_the_results": {"notes": ["Opposed spins lay about as low or lower in the rougher runs, and that order may not have been relaxed in the structure by which parallel spins then gained, so the kind of order isn't decided.", "The crystal's relaxation began in space group R3m with 14 atoms in the primitive cell, and didn't keep that symmetry.", "Through its 6 S, Li shares edges with 6 Np. Through its 6 S, each Np shares edges with 2 Li and 4 Np. That count leaves out Cs.", "The band gap is indirect, from the zone-boundary point k = (0, 0.5, 0) to a point near k = (0.58, 0.35, 0.3). Both edges of the gap belong to the majority spin. The least direct gap within one spin lies at a point near k = (0.27, −0.36, 0.38). r²SCAN puts the filled 5f levels of neptunium too high and the empty ones too low, so the real gap may be much wider than r²SCAN's. Here k is in the reciprocal axes of the conventional cell.", "Spin–orbit coupling changes the gap by at most a third, and on average narrows the direct gaps by under a third of the least one, so the bands are taken not to be inverted by it."]}, "run_times": {"relaxation_and_ground_state": ["The learned potential PET-OMat, first guess at the structure, which DFT may not use (14 atoms): 8 s on 4 vCPUs (AMD EPYC).", "r²SCAN+rVV10 single point, 2 runs (14 atoms): 59 s (108 k-points, light settings) and 5.0 min (25 k-points, spin-polarised) on 4 vCPUs (Intel Xeon).", "r²SCAN+rVV10 single point, 26 runs (spin-polarised): from 33 s (14 atoms, 108 k-points, light settings) to 33 min (28 atoms, 48 k-points) on 16 vCPUs, summing to 3.7 h.", "r²SCAN+rVV10 single point (28 atoms, 100 k-points, spin-polarised): 17 min on 32 vCPUs (AMD EPYC).", "r²SCAN+rVV10 relaxation, 5 runs (14 atoms, spin-polarised): from 4.2 min (48 k-points, 4 steps) to 36 min (50 k-points, 23 steps) on 16 vCPUs (Intel Xeon), summing to 58 min.", "r²SCAN+rVV10 relaxation, 8 runs (28 atoms, spin-polarised): from 9.3 min (24 k-points, 2 steps) to 96 min (24 k-points, 30 steps) on 32 vCPUs, summing to 5.8 h.", "r²SCAN+rVV10 relaxation, with its SCF unconverged, 8 runs (28 atoms, spin-polarised): from 5.0 min (24 k-points) to 12 min (100 k-points) on 16 vCPUs, summing to 61 min.", "r²SCAN+rVV10 single point, with its SCF unconverged (28 atoms, 100 k-points, spin-polarised): 9.1 min on 16 vCPUs (AMD EPYC).", "r²SCAN+rVV10 relaxation, unconverged (28 atoms, 100 k-points, spin-polarised, 40 steps): 3.9 h on 32 vCPUs (AMD EPYC).", "r²SCAN+rVV10 relaxation, stopped by an error (28 atoms, 100 k-points, spin-polarised): 32 min on 16 vCPUs (Intel Xeon).", "r²SCAN+rVV10 single point with band energies, 3 runs (14 atoms, spin-polarised): from 9.8 min (48 k-points, bands at 19 k-points) to 21 min (100 k-points, bands at 61 k-points) on 16 vCPUs (Intel Xeon), summing to 50 min.", "r²SCAN+rVV10+SOC single point with band energies, 2 runs (14 atoms, 48 k-points): 49 min (with a search for the band edges over many further k-points) and 75 min (bands at 19 k-points) on 16 vCPUs.", "Together these used 470 vCPU-hours."]}}